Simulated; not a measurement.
{"formula": "Al2(CN2)3", "space_group": "R-3c", "property": "point defect", "of": {"defect": "interstitial H"}, "method": {"name": "HSE06 supercell at one k-point, with the atoms held where r²SCAN left them after a search in PBEsol, and corrected for its size", "program": "VASP 6.6.1, with our DFT code for the band gap and the permittivities, and pydefect 0.10.1 for the correction", "known_error": "Hydrogen's levels were 0.09 eV from measured ones on average in eight semiconductors, though in wide gaps it came out deep where a shallow state is also seen."}, "notes": ["Charges from +1 to −1 were calculated, in a supercell of 88 atoms whose images lie 10.9 Å apart. There, at one mean-value k-point, away from Γ, VASP relaxed ten defect structures with PBEsol, and then, with r²SCAN, the best at each charge that the defect held. A relaxation stops, often at its first step in the second functional, once it is predicted to gain under 4 meV more in the first or 8 meV in the second, and that gain is counted. One that runs out of steps may have up to 50 meV left. The size correction (after Kumagai and Oba) uses a static permittivity of 5.9 to 14.1 by axis.", "Only its likeliest places were calculated, so a lower one may have been missed. Only the nearest neighbours are listed, so longer bonds may be left out.", "The remaining notes are on the crystal's structure and ground state.", "The gap in r²SCAN is typically 20 to 30% too narrow, by our tests."], "caution": "Some of these results are doubtful; see the notes after them.", "values": {"host_band_gap_eV": 4.17, "stable_charges": [1, -1], "transition_levels": [{"charges": "+1/-1", "above_valence_band_eV": 2.62, "below_conduction_band_eV": 1.55}]}, "structure": {"cell": {"a": 5.429, "c": 27.472}, "sites": [["Al", "12c", 0, 0, 0.1652], ["C", "18e", 0.3137, 0, 0.25], ["N", "36f", 0.001, 0.3874, 0.54]], "relaxed_in": "r²SCAN", "starting_structure": "a calculated one from the Alexandria database"}, "ground_state": {"method": "r²SCAN", "program": "our DFT code", "energy_above_hull_meV_per_atom": 70, "magnetic_order": "none"}, "notes_on_the_results": {"notes": ["VASP then ran HSE06 on three of the defect's structures and on the perfect cell, with the atoms held. Those are the states that were stable in r²SCAN or might become so, and the hybrid hasn't tested any other charge. The valence-band top is the perfect cell's highest level, moved by r²SCAN's step from its k-point to the true top, and the gap of 4.2 eV is HSE06's by our DFT code.", "As the Fermi level rises through the gap, the defect's charge goes from +1 to −1. (+1/−1) lies 2.62 eV above the valence-band top and 1.55 eV below the conduction-band bottom. It takes more than one electron at once (negative U), and there the charge 0 lies 0.55 eV higher.", "Counting from the valence-band top, the study from r²SCAN's energies, in the same gap, has (+1/−1) at 2.61 eV.", "At a charge of +1, it has 1 N at 1.03 Å. At a charge of −1, it has 1 C at 1.09 Å.", "HSE06 often makes so wide a gap too narrow, by a few tenths of an eV or, in the widest, by over 2 eV, so levels may lie further from one edge or both than is given, and one just inside the true gap may be missed."]}, "run_times": {"this_property": ["Our DFT code, r²SCAN single point (22 atoms, 49 k-points): 4 s on 4 vCPUs (AMD EPYC 9R45).", "Our DFT code, HSE06 single point with band energies (22 atoms, 25 k-points, bands at 2 k-points): 28 s on 16 vCPUs (AMD EPYC).", "Our DFT code, r²SCAN single point with band energies (22 atoms, 108 k-points, bands at 4 k-points): 8 s on 4 vCPUs (AMD EPYC).", "Our DFT code, r²SCAN DFPT Γ-point phonons, permittivity and Born charges with their ground state (22 atoms, 49 k-points, further k-points of its own for the field's response): 25 s on 16 vCPUs (AMD EPYC).", "pydefect, finite-size charge corrections, 12 runs: 2 to 3 s each on 4 vCPUs (AMD EPYC), summing to 27 s.", "Its runs, timed or not, include those on the perfect crystal, and the semilocal search for the defect's structures."]}}